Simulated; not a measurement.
{"formula": "LiZnVF6", "space_group": "P321", "property": "magnetic ordering temperature, exchange couplings and magnons", "method": {"name": "r²SCAN+U (U = 1 eV on V) fit to collinear orders' energies, with a classical Monte Carlo", "program": "The DFT code and UppASD 6.0.2", "known_error": "On oxides and fluorides with a U it was mostly too low, and came within a quarter of the measured ordering temperature for 7 of 9 in our first test but only 1 of 11 in a second, where it gave 0.1 to 2 times the measured one, and it was far too high for a ferromagnetic iodide."}, "notes": ["These values belong to the calculated collinear order, which may well not be the real one, and another order would have others.", "The couplings are from the energies of collinear orders, with the relaxed crystal held. 14 runs were made, in cells of up to 54 atoms. The k-meshes have 16 to 36 points.", "The model leaves out anisotropy, which can hold a collinear order against a small gain.", "The Curie–Weiss temperature is much rougher than an ordering temperature, and can have the wrong sign where couplings compete.", "A coupling's neighbours are the number of such pairs that an atom of its first site has, on average.", "With the same couplings, quantum spins S would have mean-field and Curie–Weiss temperatures (S + 1)/S times as large as these classical ones.", "With a U the couplings and magnons may still be too strong. Classical spins order too low, which can hide that in the temperature.", "The remaining notes are on the crystal's structure and ground state.", "In our tests on five chlorides and bromides, the gap in r²SCAN with a U was up to 1.5 eV too narrow. We have tested no fluoride, whose gap may be several eV too narrow.", "r²SCAN+U can choose the wrong magnetic order, or give one to a crystal that really has none."], "caution": "Some of these results are doubtful; see the notes after them.", "values": {"curie_temperature_K": null, "mean_field_temperature_K": null, "curie_weiss_temperature_K": 0.42, "model_keeps_the_order": false, "magnon_bandwidth_meV": null, "mean_spins_with_what_they_induce_μB": {"V": 2.0}, "chief_couplings": [{"pair": "V–V", "distance_Å": 4.51, "neighbours": 2, "J_meV": 0.08}, {"pair": "V–V", "distance_Å": 4.7, "neighbours": 2, "J_meV": 0.05}, {"pair": "V–V", "distance_Å": 5.09, "neighbours": 4, "J_meV": -0.04}, {"pair": "V–V", "distance_Å": 6.52, "neighbours": 2, "J_meV": 0.0}, {"pair": "V–V", "distance_Å": 6.8, "neighbours": 4, "J_meV": 0.0}]}, "structure": {"cell": {"a": 8.582, "c": 4.514}, "sites": [["Li", "1a", 0, 0, 0], ["Li", "2d", "1/3", "2/3", 0.4905], ["Zn", "3e", 0.3528, 0, 0], ["V", "3f", 0.6838, 0, 0.5], ["F", "6g", 0.1083, 0.5722, 0.7332], ["F", "6g", 0.1118, 0.2234, 0.7602], ["F", "6g", 0.2147, 0.4396, 0.2652]], "relaxed_in": "r²SCAN+U (U = 1 eV on V)", "starting_structure": "a guess, made by putting other elements into another crystal's structure, and relaxing or resizing it with learned potentials"}, "ground_state": {"method": "r²SCAN+U", "program": "dft", "energy_above_hull_meV_per_atom": 0, "magnetic_order": "ferromagnetic", "kind_of_order_is_decided_in_this_method": false}, "notes_on_the_results": {"notes": ["They are fitted to E = −Σ J e·e over pairs of unit vectors, so a positive J favours parallel spins. There are 7 couplings, out to 8.6 Å, which take in those of longer bonds. Of the couplings, 2 are too small to tell from none, and taken as none. The fit has no separate term for 2 bonds within that reach, the shortest at 6.52 Å, so their couplings are either missing or taken in by others. The fit misses the energies by 0.00 meV per spin, where those energies span 0.26 meV per spin. One of the orders lies 0.10 meV per spin below the calculated order.", "All of one atom's couplings add up to: V +0.11 meV.", "Cooled in UppASD, the model ends in a spiral with a period of about 3.2 Å, 0.11 meV per spin below this order. That gain is 67.8% of the cooled state's energy. In that state the V–V pairs at 5.09 Å that are parallel in this order have a mean cosine of −0.50, and the V–V pairs at 6.80 Å that are parallel in this order have a mean cosine of −0.50.", "In a classical Monte Carlo (UppASD) the cooled state orders at 0.74 K, against 1.3 K in mean field. Since that state isn't the collinear order that was calculated, neither of its temperatures is given as a value.", "The remaining notes are on the crystal's structure and ground state.", "The magnetic order is undecided, since the lowest states are too close to rank with confidence."]}, "run_times": {"this_property": ["r²SCAN+U single point, 13 runs (spin-polarised): from 18 s (54 atoms, 18 k-points) to 41 s (54 atoms, 16 k-points) on 16 vCPUs, summing to 6.0 min.", "r²SCAN+U single point (27 atoms, 36 k-points, spin-polarised): 40 s on 4 vCPUs (Intel Xeon).", "UppASD, classical Heisenberg Monte Carlo temperature scan with the model's ground state (3 spins and 21 couplings per cell, supercells of some thousands of spins): 29 s on 16 vCPUs (AMD EPYC).", "Together these used 1.8 vCPU-hours."]}}